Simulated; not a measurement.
{"formula": "Li3NdEr2Se6", "space_group": "C2/m", "property": "effective masses", "method": {"name": "r²SCAN without spin–orbit coupling or phonons, as the bare bands' conductivity masses, averaged over each edge's carriers at 300 K", "program": "Our DFT code and BoltzTraP2 26.3.1", "known_error": "We have no test with 4f electrons in the core, and in our tests against HSE06 with spin–orbit coupling, r²SCAN's mean masses were 8% off for the electrons of 12 semiconductors and 13% off for the holes of nine, which were mostly too light."}, "notes": ["A carrier's mass is the harmonic mean over directions.", "The distance to the next band is the least at one k-point, among the states within 0.1 eV of the edge.", "Real 4f levels, which are left out, can lie within the gap, and then take the place of a band edge.", "Coordinates of k are in the reciprocal axes of the conventional cell.", "The remaining notes are on the crystal's structure and ground state.", "Nd and Er are calculated as trivalent, with their 4f electrons held in the core, so those moments and levels are left out. Their PAW files are pslibrary's, regenerated with an added f projector that was set by agreement with VASP.", "The gap in r²SCAN is typically 20 to 30% too narrow, by our tests."], "values": {"electron_mass_mₑ": 0.45, "electron_masses_by_direction_mₑ": {"along a": 0.42, "along b": 0.42, "normal to the ab plane": 0.54}, "electron_density_of_states_mass_mₑ": 1.2, "effective_density_of_conduction_states_at_300_K_per_cm3": 3.2e+19, "conduction_bottom_at": "zone-boundary point k = (0, 1, 0)", "distance_to_the_next_conduction_band_eV": 0.43, "hole_mass_mₑ": 0.77, "hole_masses_by_direction_mₑ": {"normal to the ab plane": 0.35, "along a": 1.9, "along b": 1.9}, "hole_density_of_states_mass_mₑ": 2.1, "effective_density_of_valence_states_at_300_K_per_cm3": 7.4e+19, "valence_top_at": "Γ", "distance_to_the_next_valence_band_eV": 0.05}, "structure": {"cell": {"a": 7.066, "b": 12.247, "c": 6.91, "beta": 109.89}, "sites": [["Li", "2a", 0, 0, 0], ["Li", "4g", 0, 0.3305, 0], ["Nd", "2d", 0, 0.5, 0.5], ["Er", "4h", 0, 0.1666, 0.5], ["Se", "4i", 0.2398, 0, 0.7533], ["Se", "8j", 0.2442, 0.1722, 0.2486]], "relaxed_in": "r²SCAN", "starting_structure": "a calculated one from the Alexandria database"}, "ground_state": {"method": "r²SCAN", "program": "our DFT code", "energy_above_hull_meV_per_atom": 4, "magnetic_order_without_4f_moments": "none"}, "run_times": {"this_property": ["Our DFT code, r²SCAN single point with band energies, 6 runs (12 atoms, 36 k-points): from 5 s (bands at 64 k-points) to 23 s (bands at 320 k-points) on 16 vCPUs, summing to 90 s.", "Our DFT code, r²SCAN single point with band energies (12 atoms, 36 k-points, bands at 1 k-point): 15 s on 4 vCPUs (Intel Xeon).", "BoltzTraP2, band interpolation and Boltzmann transport (12 atoms, 5 bands, 716 irreducible k-points): 38 s on 4 vCPUs (Intel Xeon).", "Together these used 28 vCPU-minutes."]}}